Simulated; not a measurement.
{"formula": "MgSb2O6", "space_group": "P4_2/mnm", "property": "elastic stiffness", "method": {"name": "r²SCAN, from the stresses under strains of about 1% with the atoms relaxed, at 0 K", "program": "dft", "known_error": "In our tests of r²SCAN on semiconductors and insulators without moments, the bulk modulus was typically 6% from the measured one (167 crystals), and the shear modulus 4%, mostly too high (57)."}, "notes": ["The constants are the independent ones, in Voigt's notation, with x along a and y in the plane of a and b.", "The first three moduli are a polycrystal's, as Hill's means of Reuss's and Voigt's bounds, and they give the sound speeds and the Debye temperature. The hydrostatic bulk modulus is a single crystal's, in the limit of zero pressure. The minimum conductivity is Cahill's estimate of what vibrations alone would carry in the same solid fully disordered, at high temperature, and isn't the crystal's.", "An elastically stable crystal can still have unstable vibrations.", "The values leave out spin–orbit coupling.", "The remaining notes are on the crystal's structure and ground state.", "The gap in r²SCAN is typically 20 to 30% too narrow, by our tests."], "values": {"bulk_modulus_GPa": 187, "shear_modulus_GPa": 107, "young_modulus_GPa": 270, "poisson_ratio": 0.26, "elastically_stable": true, "elastic_constants_GPa": {"C11": 254, "C12": 155, "C13": 119, "C33": 411, "C44": 107, "C66": 200}, "density_g_per_cm3": 5.99, "hydrostatic_bulk_modulus_GPa": 185, "bulk_modulus_bounds_GPa": [185, 189], "shear_modulus_bounds_GPa": [96.4, 118], "universal_anisotropy_index": 1.2, "bulk_over_shear_modulus": 1.75, "young_moduli_along_x_y_z_GPa": [154, 154, 342], "linear_compressibilities_along_x_y_z_per_TPa": [2.08, 2.08, 1.23], "longitudinal_sound_speed_km_per_s": 7.43, "transverse_sound_speed_km_per_s": 4.23, "mean_sound_speed_km_per_s": 4.71, "debye_temperature_K": 626, "minimum_lattice_thermal_conductivity_W_per_m_K": 1.8}, "measured": ["Measured: density 5.7 g/cm³ (bystromite).", "Measured: density 5.7 g/cm³ (bystromite, natural mineral)."], "structure": {"cell": {"a": 4.668, "c": 9.264}, "sites": [["Mg", "2a", 0, 0, 0], ["Sb", "4e", 0, 0, 0.3323], ["O", "4f", 0.3101, 0.3101, 0], ["O", "8j", 0.3016, 0.3016, 0.328]], "relaxed_in": "r²SCAN", "starting_structure": "a measured one from the Crystallography Open Database"}, "ground_state": {"method": "r²SCAN", "program": "dft", "energy_above_hull_meV_per_atom": 0, "magnetic_order": "none"}, "run_times": {"this_property": ["r²SCAN relaxation in a fixed cell for the elastic constants, 5 runs (18 atoms, 100 k-points): from 8 s (3 steps) to 32 s (5 steps) on 4 vCPUs, summing to 2.1 min."]}}